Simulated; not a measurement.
{"formula": "Cs2CaPuCl6", "space_group": "Fm-3m", "property": "effective masses", "method": {"name": "r²SCAN+rVV10 without spin–orbit coupling or phonons, as the bare bands' conductivity masses, averaged over each edge's carriers at 300 K", "program": "The DFT code and BoltzTraP2 26.3.1"}, "notes": ["The distance to the next band is the least at one k-point, among the states within 0.1 eV of the edge.", "A density-of-states mass is that of one band with both spins which would hold as many carriers.", "The moments are held in their order, which a real crystal may have lost at 300 K. Another order, even of nearly the same energy, can halve or double a heavy mass.", "In reality an actinide's 5f bands are much changed by spin–orbit coupling and by correlation, which are left out, so the figures for any edge that is made of them are only a rough guide.", "The remaining notes are on the crystal's structure and ground state.", "A partly filled 5f shell has several states in r²SCAN, and a calculation can end in one that is up to 0.1 eV per atom above the lowest, with another gap and another ranking of the magnetic orders. In our tests, r²SCAN put plutonium's dihalides, Pu₂Cl₅ and Pu₂Br₅ 50 to 150 meV per atom below mixtures of the metal and the trihalide. That is doubtful, since a study of the phase diagram of Pu and PuCl₃ found no lower chloride (Los Alamos report LADC-5728).", "r²SCAN puts the filled 5f levels of plutonium too high and the empty ones too low, so the real gap may be much wider than r²SCAN's, as it was by 1.5 to 2 eV in our tests of three dioxides.", "The ground state's two gaps alone don't show whether spin–orbit coupling has inverted the bands.", "With spin–orbit coupling a gap in r²SCAN+rVV10 is usually too narrow, unless the bands are inverted, so it needn't be nearer the real one than the gap without.", "r²SCAN+rVV10 can choose the wrong magnetic order, or give one to a crystal that really has none."], "caution": "Some of these results are doubtful; see the notes after them.", "values": {"electron_mass_mₑ": 0.63, "electron_density_of_states_mass_mₑ": 0.56, "effective_density_of_conduction_states_at_300_K_per_cm3": 1.1e+19, "conduction_bottom_at": "Γ", "distance_to_the_next_conduction_band_of_its_spin_eV": 0.0, "distance_to_the_conduction_bottom_of_the_other_spin_eV": 0.12, "hole_mass_mₑ": 41, "hole_density_of_states_mass_mₑ": 22, "effective_density_of_valence_states_at_300_K_per_cm3": 2.6e+21, "valence_top_at": "L", "distance_to_the_next_valence_band_of_its_spin_eV": 0.0, "distance_to_the_valence_top_of_the_other_spin_eV": "over 3"}, "structure": {"cell": {"a": 10.955}, "sites": [["Cs", "8c", 0.25, 0.25, 0.25], ["Ca", "4a", 0, 0, 0], ["Pu", "4b", 0.5, 0.5, 0.5], ["Cl", "24e", 0.2446, 0, 0]], "relaxed_in": "r²SCAN+rVV10", "starting_structure": "a calculated one from the Alexandria database"}, "ground_state": {"method": "r²SCAN+rVV10", "program": "dft", "energy_above_hull_meV_per_atom": 29, "magnetic_order": "ferromagnetic"}, "notes_on_the_results": {"notes": ["Spin–orbit coupling, which is left out, takes much of r²SCAN+rVV10's gap, so the real masses may be far from these, and even several times lighter.", "The valence band comes within 0.02 eV of its top at Γ too.", "Holes, whose edge lies at L: 40.5 mₑ in all directions. Their band comes within 0.02 eV of that edge at Γ, where the gap counts as direct. Their density-of-states mass, that of one band with both spins which would hold as many carriers as all their valleys do, is 22.3 mₑ. At the edge's own wavevector, the next band of its spin lies 0.06 eV lower. Among the states within 0.1 eV of the edge, that vertical distance falls to zero. The other spin's edge lies about 5.42 eV lower.", "The gap of these bands, 0.42 eV, is well under HSE06's, 1.55, so their edges may be other states than the real ones, or have other shapes.", "The remaining notes are on the crystal's structure and ground state.", "The ground state's moments on plutonium are the spins alone, without the orbital moments that spin–orbit coupling brings. The real moments on plutonium, and their order, may be quite different, or they may vanish.", "A distortion to a lower symmetry strains the crystal by up to 0.3% and shifts atoms by up to 0.02 Å, which is averaged out in the structure that is given."], "on_the_method": {"known_error": "We have no test on magnets or on bands as narrow as its holes', whose masses depend strongly on the functional, and whose real carriers often hop as small polarons."}}, "run_times": {"this_property": ["r²SCAN+rVV10 single point with band energies, 7 runs (10 atoms, 5×5×5 k-mesh, spin-polarised): from 20 s (bands at 28 k-points) to 1.7 min (bands at 320 k-points) on 16 vCPUs, summing to 4.6 min.", "BoltzTraP2, band interpolation and Boltzmann transport (10 atoms, 10 bands, 202 irreducible k-points): 16 s on 4 vCPUs (Intel Xeon).", "Together these used 75 vCPU-minutes."]}}